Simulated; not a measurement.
{"formula": "Hg4CdAs2I4", "space_group": "P2_1", "property": "spin–orbit splittings at the band edges", "method": {"name": "r²SCAN with spin–orbit coupling", "program": "dft", "known_error": "In our tests on 11 semiconductors with no atom heavier than tellurium, r²SCAN's split-off energies were typically 5% under the measured ones (in Carrier and Wei, arXiv:cond-mat/0403409), while its gaps are usually too narrow, and its spin splittings have had only one test against measurement (Sakano et al., arXiv:1205.3005)."}, "notes": ["The bands, and so the gap, were made self-consistent with spin–orbit coupling, with no atom moved.", "Coordinates of k are in the reciprocal axes of the conventional cell.", "The remaining notes are on the crystal's structure and ground state.", "With spin–orbit coupling a gap in r²SCAN+rVV10 is usually too narrow, so it needn't be nearer the real one than the gap without."], "caution": "The crystal's structure or ground state is in some doubt; see the notes after the results.", "structure": {"cell": {"a": 7.933, "b": 12.98, "c": 8.115, "beta": 115.77}, "sites": [["Hg", "2a", 0.016, 0, 0.4411], ["Hg", "2a", 0.0357, 0.9616, 0.947], ["Hg", "2a", 0.1764, 0.2341, 0.8294], ["Hg", "2a", 0.4667, 0.4938, 0.0744], ["Cd", "2a", 0.4942, 0.7773, 0.4995], ["As", "2a", 0.1479, 0.4234, 0.8739], ["As", "2a", 0.1953, 0.0452, 0.7739], ["I", "2a", 0.1857, 0.1808, 0.2413], ["I", "2a", 0.1994, 0.7552, 0.5947], ["I", "2a", 0.3651, 0.752, 0.1238], ["I", "2a", 0.3795, 0.4846, 0.4457]], "relaxed_in": "r²SCAN+rVV10", "starting_structure": "a calculated one from the Materials Project"}, "values": {"r²SCAN_gap_without_the_coupling_eV": 1.1, "r²SCAN_gap_with_the_coupling_eV": 0.97, "valence_top_at": "near k = (0.03, 0.01, 0.06)", "conduction_bottom_at": "Γ", "valence_spin_splitting_meV": 28, "valence_spin_splitting_coefficient_α_eV_Å": 0.26, "conduction_spin_splitting_meV": 0, "conduction_spin_splitting_coefficient_α_eV_Å": 0.22}, "ground_state": {"method": "r²SCAN+rVV10", "program": "dft", "energy_above_hull_meV_per_atom": 0, "magnetic_order": "none"}, "notes_on_the_results": {"notes": ["Without the coupling, neither edge is a threefold level that lies clear of the other bands, so no split-off energy is given.", "Spins at the valence edge: the band's two branches lie 28 meV apart. The edge lies 0.065 Å⁻¹ from Γ, where time reversal makes them meet, and 8.2 meV higher than the band there. Near Γ they part by 2αk, with a linear coefficient α of 0.26 eV Å roughly along [1 0 1], 0.11 along [0 1 0], and next to nothing at right angles to both. The spins keep mostly to one axis, roughly along [1 0 2]. Their component along it makes up 97% of their squared length, with each direction of k weighted by its splitting squared. But the spin–orbit field that splits the branches keeps less to one axis than the spins do, since they follow it more fully along some axes than along others. The field's share, which is the largest α² over the sum of α² along α's three principal axes, is 84%, and counts as the overall share. Rashba's pattern makes up 12% of the spins' squared length, with the same weights.", "Spins at the conduction edge: the band's two branches lie within 1 meV of each other. Near Γ they part by 2αk, with a linear coefficient α of 0.22 eV Å roughly along [2 0 −1] and 0.06 across it. The spins keep mostly to one axis, roughly along [1 0 1]. Their component along it makes up 91% of their squared length, with each direction of k weighted by its splitting squared. Rashba's pattern makes up 64% of the spins' squared length, with the same weights.", "The remaining notes are on the crystal's structure and ground state.", "The ground state's band edges weren't searched for again with spin–orbit coupling, so its gap with that may be too wide.", "At its size, the gap in r²SCAN+rVV10 is typically 20 to 40% too narrow, by our tests, and can be under half the real one."]}, "run_times": {"this_property": ["r²SCAN single point (22 atoms, 20 k-points): 53 s on 4 vCPUs (AMD EPYC).", "r²SCAN single point (22 atoms, 48 k-points): 27 s on 16 vCPUs (AMD EPYC).", "r²SCAN single point with band energies, 2 runs (22 atoms, 20 k-points): 15 s (bands at 5 k-points) and 70 s (bands at 68 k-points) on 16 vCPUs (AMD EPYC).", "r²SCAN+SOC single point with band energies (22 atoms, 20 k-points, with a search for the band edges over many further k-points): 6.4 min on 16 vCPUs (AMD EPYC).", "Together these used 2.3 vCPU-hours."]}}